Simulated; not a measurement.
{"formula": "CuMg2InS4", "space_group": "I-42m", "property": "infrared spectrum", "method": {"name": "r²SCAN, from the harmonic vibrations at Γ and the Born charges", "program": "dft", "known_error": "In our tests of r²SCAN on 200 measured infrared and Raman lines of 41 crystals, half of the frequencies were within 1.6% and nine in ten within 7%, soft ones worst, but no intensity was compared with a measurement."}, "notes": ["By symmetry, the optical modes are 2A1 + 2B1, seen in Raman spectra alone; 4B2 + 6E, seen in both Raman and infrared spectra; and A2, seen in neither.", "Only a few kinds of bond are examined in naming a mode's motion, so it may also stretch others.", "The lines are at their harmonic, transverse frequencies. Stability away from Γ wasn't calculated. Intensities are areas, averaged over directions and for a mole of the formula as it's written. A relative one has the largest as 100, and is null where symmetry forbids the line. Brackets give the direction of the field that is absorbed. Only the main shares of the kinetic energy are given.", "The remaining notes are on the crystal's structure and ground state.", "r²SCAN puts Cu's and Ag's filled d levels too high, so such a compound's gap is typically 0.6 to 1.1 eV too narrow, and can close."], "caution": "Some of these results are doubtful; see the notes after them.", "values": {"infrared_active_lines": 10, "strongest_line_cm-1": 347, "its_intensity_km_per_mol": 789, "total_intensity_km_per_mol": 2427, "highest_polar_longitudinal_frequency_cm-1": 402, "lines": [{"frequency_cm-1": 81, "symmetry": "B2 (∥ c)", "relative_intensity": 0, "raman_active": true, "kinetic_energy": "Cu 58%, In 33%"}, {"frequency_cm-1": 90, "symmetry": "E (⊥ c)", "relative_intensity": 0, "raman_active": true, "kinetic_energy": "Cu 54%, S 26%, Mg 20%"}, {"frequency_cm-1": 111, "symmetry": "E (⊥ c)", "relative_intensity": 0, "raman_active": true, "kinetic_energy": "In 47%, S 24%, Mg 17%"}, {"frequency_cm-1": 148, "symmetry": "B1", "relative_intensity": null, "raman_active": true, "kinetic_energy": "Mg 57%, S 43%"}, {"frequency_cm-1": 186, "symmetry": "B2 (∥ c)", "relative_intensity": 10, "raman_active": true, "kinetic_energy": "S 43%, Cu 24%, In 22%", "motion": "stretches Cu–S"}, {"frequency_cm-1": 209, "symmetry": "E (⊥ c)", "relative_intensity": 5, "raman_active": true, "kinetic_energy": "S 54%, Mg 29%, Cu 16%", "motion": "stretches Cu–S"}, {"frequency_cm-1": 275, "symmetry": "A1", "relative_intensity": null, "raman_active": true, "kinetic_energy": "S 100%", "motion": "stretches Cu–S"}, {"frequency_cm-1": 275, "symmetry": "A2", "relative_intensity": null, "raman_active": false, "kinetic_energy": "S 100%", "motion": "stretches Mg–S"}, {"frequency_cm-1": 289, "symmetry": "E (⊥ c)", "relative_intensity": 89, "raman_active": true, "kinetic_energy": "S 70%, In 19%"}, {"frequency_cm-1": 311, "symmetry": "B2 (∥ c)", "relative_intensity": 2, "raman_active": true, "kinetic_energy": "S 83%"}, {"frequency_cm-1": 311, "symmetry": "A1", "relative_intensity": null, "raman_active": true, "kinetic_energy": "S 100%"}, {"frequency_cm-1": 337, "symmetry": "E (⊥ c)", "relative_intensity": 0, "raman_active": true, "kinetic_energy": "Mg 56%, S 43%", "motion": "stretches Mg–S"}, {"frequency_cm-1": 339, "symmetry": "B2 (∥ c)", "relative_intensity": 100, "raman_active": true, "kinetic_energy": "Mg 71%, S 29%", "motion": "stretches Mg–S"}, {"frequency_cm-1": 347, "symmetry": "E (⊥ c)", "relative_intensity": 100, "raman_active": true, "kinetic_energy": "Mg 53%, S 47%", "motion": "stretches Mg–S"}, {"frequency_cm-1": 355, "symmetry": "B1", "relative_intensity": null, "raman_active": true, "kinetic_energy": "S 57%, Mg 43%", "motion": "stretches Mg–S"}]}, "structure": {"cell": {"a": 5.609, "c": 11.159}, "sites": [["Cu", "2a", 0, 0, 0], ["Mg", "4d", 0, 0.5, 0.25], ["In", "2b", 0, 0, 0.5], ["S", "8i", 0.2385, 0.2385, 0.1223]], "relaxed_in": "r²SCAN", "starting_structure": "a calculated one, made by putting other elements into a structure from the Materials Project or the Crystallography Open Database and relaxing it with the learned potential PET-OMat"}, "ground_state": {"method": "r²SCAN", "program": "dft", "energy_above_hull_meV_per_atom": 28, "magnetic_order": "none"}, "notes_on_the_results": {"notes": ["The second strongest line, at 339 cm⁻¹, is 100% as strong as the strongest, so a small error could make them change places.", "The Born charges, as means over directions and each element's atoms, are 0.75 for Cu, 1.94 for Mg, 2.75 for In and −1.84 for S. A line's dipole needn't follow from the mean Born charges, since their principal values run from −2.29 to −1.49 for S."]}, "run_times": {"this_property": ["r²SCAN DFPT Γ-point phonons, permittivity and Born charges with their ground state (8 atoms, 5×5×5 k-mesh, further k-points of its own for the field's response): 29 s on 16 vCPUs (AMD EPYC)."]}}